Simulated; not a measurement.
{"formula": "CaVScO4", "space_group": "P2_1/c", "property": "random alloy", "of": {"alloy": "Ca(V1-xScx)2O4", "x": 0.5}, "method": {"name": "r²SCAN+U (U = 1 eV on V) on a special quasirandom cell of 56 atoms, at 0 K and without the entropy of mixing; the gap is HSE06's without spin–orbit coupling, from that cell's highest filled level to its lowest empty one", "program": "The DFT code, and icet 4.0 for the arrangement", "known_error": "In our tests on seven magnetic oxides of Ti or V, HSE06's gap was 0.9 to 2.2 eV wider than the measured one."}, "notes": ["The gap is that of one small arrangement, whose outermost levels may lie on a few atoms, so it can differ in a larger cell.", "r²SCAN+U can choose the wrong magnetic order for an end member, or give one to a crystal that really has none.", "The distances are means over each shared site's 6 nearest atoms.", "V is spread evenly over 2 kinds of site, though real atoms may prefer one.", "The formation energy is relative to fcc Ca, hcp Sc (ferromagnetic in r²SCAN, unlike the real metal; the moments lower that metal by about 40 meV per Sc atom), V's fitted energy and O₂'s fitted energy."], "structure": {"cell": {"a": 3.082, "b": 10.882, "c": 9.326, "beta": 90.31}, "sites": [["Ca", "4e", 0.2454, 0.1532, 0.2447], [{"V": 0.5, "Sc": 0.5}, "4e", 0.2507, 0.1121, 0.5687], [{"V": 0.5, "Sc": 0.5}, "4e", 0.2523, 0.6058, 0.5803], ["O", "4e", 0.2372, 0.2175, 0.9786], ["O", "4e", 0.2496, 0.5741, 0.0809], ["O", "4e", 0.2563, 0.5247, 0.38], ["O", "4e", 0.2586, 0.668, 0.7908]], "relaxed_in": "r²SCAN+U", "starting_structure": "one between the relaxed CaV2O4 and CaSc2O4, both begun in the structure of CaV2O4, which is a measured one from the Crystallography Open Database"}, "values": {"band_gap_eV": 2.86, "mixing_energy_meV_per_atom": 12.2, "interaction_parameter_eV_per_shared_site": 0.171, "formation_energy_eV_per_atom": -3.281, "net_spin_moment_μB_per_atom": null, "mean_sizes_of_spin_moments_in_atomic_spheres_μB": {"V": 1.51}, "density_g_per_cm3": 4.25, "volume_Å3_per_atom": 11.17, "volume_above_vegards_law_percent": 0.1, "mean_nearest_neighbour_distances_Å": {"V–O": 2.06, "Sc–O": 2.11}}, "ground_state": {"method": "r²SCAN+U", "program": "dft", "energy_above_hull_meV_per_atom": 12}, "notes_on_the_results": {"notes": ["The cell's spins were started in the antiferromagnetic order that was found for CaV2O4, with its ions' orbitals filled as in the end members. No other start was tried, so a lower state may exist, and a real alloy's spins may be disordered. The mixing energy is taken from each end member's own lowest state, which for CaSc2O4 has no moments.", "The cell's net moment of 0.14 μB per atom doesn't count as a value, since it depends on how this one arrangement shares the atoms between the two directions of spin.", "The structure is the supercell's average, in CaV2O4's symmetry, and the atoms lie up to 0.08 Å from its sites. A learned potential took the relaxation's first steps, and DFT finished it."]}, "run_times": {"this_property": ["The learned potential PET-OMat, first guess at the structure, which DFT may not use (28 atoms): 9 s on 4 vCPUs (Intel Xeon).", "r²SCAN+U single point, 123 runs (spin-polarised): from 12 s (28 atoms, 32 k-points) to 2.2 min (28 atoms, 56 k-points, light settings) on 16 vCPUs (AMD EPYC), summing to 84 min.", "r²SCAN+U single point, 7 runs (28 atoms): from 11 s (56 k-points, light settings) to 5.2 min (128 k-points, spin-polarised) on 4 vCPUs, summing to 11 min.", "r²SCAN+U single point, 4 runs (spin-polarised): from 4 s (28 atoms, 40 k-points) to 5 s (56 atoms, 72 k-points) on one H100 GPU, summing to 19 s.", "r²SCAN+U search for the lowest filling of the orbitals, 4 runs (spin-polarised, light settings): from 99 s (56 atoms, 4 k-points) to 5.2 min (28 atoms, 10 k-points) on 4 vCPUs, summing to 14 min.", "r²SCAN+U relaxation, 15 runs (spin-polarised): from 25 s (28 atoms, 144 k-points, 2 steps) to 2.9 min (56 atoms, 45 k-points, 9 steps) on 16 vCPUs, summing to 23 min.", "r²SCAN+U relaxation, 2 runs (spin-polarised): 2.5 min (56 atoms, 16 k-points, 10 steps) and 3.4 min (28 atoms, 40 k-points, 9 steps) on 4 vCPUs.", "r²SCAN+U single point, 2 runs (28 atoms, 56 k-points, spin-polarised, light settings): 64 to 85 s each on 16 vCPUs (AMD EPYC).", "r²SCAN+U single point with band energies, 3 runs (56 atoms, 72 k-points, spin-polarised): from 70 s (bands at 19 k-points) to 2.2 min (bands at 69 k-points) on 16 vCPUs (AMD EPYC), summing to 5.0 min.", "The learned potential PET-MAD, first guess at the structure, which DFT may not use (56 atoms): 15 s on 4 vCPUs (AMD EPYC).", "r²SCAN single point, 4 runs: from 6 s (28 atoms, 120 k-points) to 30 s (56 atoms, 60 k-points) on 16 vCPUs, summing to 90 s.", "r²SCAN relaxation, 2 runs (56 atoms): 18 s (16 k-points, 7 steps) and 20 s (8 k-points, 5 steps) on 16 vCPUs.", "r²SCAN single point with band energies, 2 runs (28 atoms, 120 k-points): 6 s (bands at 4 k-points) and 20 s (bands at 74 k-points) on 16 vCPUs.", "The learned potential PET-OMat, relaxations of the shaken end members, with the choice of their supercell (56 atoms): 65 s on 4 vCPUs (AMD EPYC).", "icet and the learned potential PET-OMat, search for a special quasirandom structure, and its relaxation to start DFT from (56 atoms): 66 s on 4 vCPUs (AMD EPYC).", "r²SCAN+U relaxation, unconverged, 2 runs (56 atoms, 18 k-points, spin-polarised, 6 steps): 5.2 to 7.0 min each on 16 vCPUs (Intel Xeon).", "r²SCAN+U relaxation (56 atoms, 18 k-points, spin-polarised, 5 steps): 3.0 min on 16 vCPUs (Intel Xeon).", "r²SCAN+U single point (56 atoms, 64 k-points, spin-polarised): 2.0 min on 16 vCPUs (AMD EPYC).", "r²SCAN+U single point with band energies, 2 runs (56 atoms, 64 k-points, spin-polarised): 7.7 min (bands at 60 k-points) and 11 min (bands at 94 k-points) on 16 vCPUs (Intel Xeon).", "HSE06 single point with band energies (56 atoms, 12 k-points, bands at 3 k-points, spin-polarised): 3.6 min on 32 vCPUs (Intel Xeon).", "Together these used 45 vCPU-hours and 19 s of an H100.", "Its runs, timed or not, include those on its pure end members."]}}